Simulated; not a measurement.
{"formula": "YTeAt", "space_group": "Pmmn", "property": "refractive index and optical absorption", "method": {"name": "r²SCAN with spin–orbit coupling, by independent particles, with the shift that would give HSE06's gap without the coupling, and without excitons, local fields or phonons", "program": "dft", "known_error": "In our tests it missed 15 measured gaps of compounds of Tl, Pb or Bi by 0.4 eV on average, mostly too low, and eight refractive indices were 4% too high."}, "notes": ["Each transition is smeared by 0.1 eV, which limits how well an onset is placed.", "Local fields would lower the index and the absorption most for light polarised perpendicular to its layers. In our tests on four layered semiconductors, that index less the one within the layers was 0.2 to 0.6 too high, so a large birefringence may be half the real one, and a small one many times too small or of the wrong sign.", "The remaining notes are on the crystal's structure and ground state.", "Nearly all the compounds of At from which the hull is built are copies of like elements' compounds, so a missing competing phase is likelier than usual.", "Spin–orbit coupling, left out unless a result names it, is strong in At. In our r²SCAN tests it raised four astatides' formation energies by 0.2 eV per At atom, lowered KAtF₄'s by as much, and narrowed the astatides' gaps by up to 0.9 eV.", "The gap in r²SCAN+rVV10 is typically 20 to 30% too narrow, by our tests.", "With spin–orbit coupling a gap in r²SCAN+rVV10 is usually too narrow, so it needn't be nearer the real one than the gap without."], "caution": "Some of these results are doubtful; see the notes after them.", "values": {"refractive_index_at_long_wavelengths": 2.59, "electronic_permittivity": 6.72, "refractive_index_at_589_nm": 3.08, "refractive_index_at_589_nm_by_polarisation": {"along a": 3.17, "along b": 3.25, "along c": 2.81}, "birefringence_at_long_wavelengths": 0.162, "birefringence_at_589_nm": 0.441, "abbe_number": null, "onset_of_direct_absorption_at_1_per_μm_eV": 2.16, "onset_above_band_gap_eV": 0.73, "onset_of_direct_absorption_at_10_per_μm_eV": 2.5, "direct_absorption_at_589_nm_per_μm": 0.5, "efficiency_of_an_ideal_solar_cell_0.5_μm_thick_by_direct_absorption_percent": 13.1}, "structure": {"origin_choice": 2, "cell": {"a": 4.364, "b": 6.107, "c": 8.859}, "sites": [["Y", "2a", 0.25, 0.25, 0.1295], ["Te", "2b", 0.25, 0.75, 0.115], ["At", "2b", 0.25, 0.75, 0.6179]], "relaxed_in": "r²SCAN+rVV10", "starting_structure": "a guess, made by putting other elements into another crystal's structure, with its cell estimated from like compounds, by learned potentials and a fit to DFT's volumes"}, "ground_state": {"method": "r²SCAN+rVV10", "program": "dft", "energy_above_hull_meV_per_atom": 1, "magnetic_order": "none"}, "notes_on_the_results": {"notes": ["Every transition is moved up by 0.35 eV, which without the coupling would make the least direct gap 2.04 eV, as in HSE06. The coupling narrows r²SCAN's least direct gap by 0.54 eV, to 1.16 eV, which the shift makes 1.50 eV. It narrows r²SCAN's band gap by 0.53 eV, and the same change turns the 1.97 eV in HSE06 into 1.43 eV.", "Direct absorption that is under 1 per μm, but can still matter in a thick piece, begins at the least direct gap of 1.50 eV. The absorption at 589 nm is rough: near that height above the edge, a sum on this k-mesh without the coupling is up to 190% off the converged absorption. The absorption that is given below without the coupling is the converged one.", "Some polarisation reaches 1 per μm at 2.13 eV, and at 2.35 eV all of them do, a spread of 0.22 eV. By axis, it is first reached at 2.13 eV along a, 2.15 eV along b and 2.35 eV along c.", "Up to 9 eV, the mean ε₂, smoothed by 0.1 eV, has peaks of 7.8 at 2.8 eV and 6.9 at 6.0 eV.", "Light of 589 nm lies above the direct gap, so the index there is the real part of a complex one, which we haven't tested and which can change fast with the wavelength. The mean index rises by 0.7018 from 656 to 486 nm, for an Abbe number of 3.0, which doesn't count, since the crystal absorbs at or near those wavelengths.", "Sunlight (AM1.5G) offers 31.6 mA/cm² above the band gap of 1.43 eV, of which a film 500 nm thick on a mirror, with no reflection at its front, absorbs 12.8 by direct transitions. With only the radiative loss of a perfect absorber with that gap, a film's efficiency would be 13.1%.", "Without the coupling, by the same functional and shift, absorption would reach 1 per μm at 2.65 eV, which is 0.68 eV above its band gap of 1.97 eV; the spread between polarisations would be 0.27 eV; at 589 nm the absorption would be under 0.01 per μm and the index 2.84; a film's efficiency would be 7.8%."]}, "run_times": {"this_property": ["r²SCAN single point, 2 runs (6 atoms): 6 s (36 k-points) and 18 s (168 k-points) on 4 vCPUs (Intel Xeon).", "r²SCAN single point with band energies, 3 runs (6 atoms, 36 k-points): from 11 s (bands at 15 k-points) to 22 s (bands at 79 k-points) on 4 vCPUs (Intel Xeon), summing to 47 s.", "HSE06 single point with band energies (6 atoms, 54 k-points, bands at 6 k-points): 11 s on 16 vCPUs (AMD EPYC).", "r²SCAN+SOC single point with band energies (6 atoms, 36 k-points, with a search for the band edges over many further k-points): 2.5 min on 16 vCPUs (Intel Xeon).", "r²SCAN+SOC single point with independent-particle optics (6 atoms, 64 k-points, 4,096-point k-mesh for the optics, 100 empty bands): 18 min on 32 vCPUs (AMD EPYC).", "r²SCAN single point with independent-particle optics (6 atoms, 64 k-points, 4,096-point k-mesh for the optics, 50 empty bands): 82 s on 16 vCPUs (AMD EPYC).", "r²SCAN single point with independent-particle optics (6 atoms, 80 k-points, 50 empty bands, k·p interpolation between the k-points): 3.0 min on 4 vCPUs (Intel Xeon).", "Together these used 11 vCPU-hours."]}}